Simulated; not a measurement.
{"formula": "YMgInS4", "space_group": "Imma", "property": "point defect", "of": {"defect": "Sn on In's site"}, "method": {"name": "r²SCAN supercell at one k-point, searched from several starting structures in PBEsol, corrected for its size, and set against HSE06's band edges", "program": "VASP 6.6.1, with our DFT code for the band edges and the permittivity, and pydefect 0.10.1 for the correction"}, "notes": ["Charges from +1 to −1 were calculated, in a supercell of 56 atoms whose images lie 11.0 Å apart. There, at one mean-value k-point, away from Γ, VASP relaxed eleven defect structures with PBEsol, and then, with r²SCAN, the best at each charge that the defect held. A relaxation stops, often at its first step in the second functional, once it is predicted to gain under 4 meV more in the first or 8 meV in the second, and that gain is counted. One that runs out of steps may have up to 50 meV left. The size correction (after Kumagai and Oba) uses a static permittivity of 12.4 to 12.7 by axis.", "Only the nearest neighbours are listed, so longer bonds may be left out.", "The remaining notes are on the crystal's structure and ground state.", "The gap in r²SCAN is typically 20 to 30% too narrow, by our tests."], "caution": "Some of these results are doubtful; see the notes after them.", "structure": {"cell": {"a": 7.718, "b": 7.772, "c": 10.917}, "sites": [["Y", "4a", 0, 0, 0], ["Mg", "4c", 0.25, 0.25, 0.25], ["In", "4e", 0, 0.25, 0.6317], ["S", "8h", 0, 0.0213, 0.2485], ["S", "8i", 0.2446, 0.25, 0.0089]], "relaxed_in": "r²SCAN", "starting_structure": "a calculated one from the Alexandria database"}, "values": {"host_band_gap_eV": 1.72, "stable_charges": [1, 0], "transition_levels": [{"charges": "+1/0", "above_valence_band_eV": 1.7, "below_conduction_band_eV": 0.02, "kind": "shallow donor"}], "formation_energy_with_fermi_level_at_valence_band_top_eV": {"+1": -1.22, "0": 0.48}, "formation_energy_with_fermi_level_in_mid_gap_eV": -0.36, "growth_for_these_energies": {"favours_the_defect": "most", "chemical_potentials_from_elements_at_0_K_eV": {"Sn": -0.48, "In": -1.24}, "in_equilibrium_with": ["the phases into which the crystal would decompose, in its place", "solid MgS from the Materials Project", "solid MgIn₂S₄ from the Materials Project", "solid Sn₂S₃ from the Materials Project"]}}, "ground_state": {"method": "r²SCAN", "program": "our DFT code", "energy_above_hull_meV_per_atom": 28, "magnetic_order": "none"}, "notes_on_the_results": {"notes": ["Aligned by the mean electrostatic potential, HSE06's valence-band top lies 0.41 eV below r²SCAN's, and its conduction-band bottom 0.10 eV above r²SCAN's, whose gap is 1.21 eV with the supercell's settings. Unless it is said below, a deep level stays put while those edges move, so its depth changes by that edge's shift.", "The level (+1/0) is shallow: no deeper state of its electron was found by a search that began in PBEsol, and a hydrogen-like model with a calculated band mass of 0.23 free-electron masses binds it by roughly 0.02 eV.", "At a charge of +1, it has 4 S at 2.42 Å, where In had 4 S at 2.49 Å.", "These energies put the crystal 28 meV per atom above its competing phases of other formulas, which is within the functional's error, so it is taken as level with them, which narrows the chemical potentials' range or fixes them.", "At a charge of −1 the extra electrons spread widely from each of the search's usual starting structures that settled in PBEsol, whose conduction band lies too low. So four distorted starting structures were relaxed again at a k-point where that band lies 0.73 eV higher. The lowest structure that kept those electrons localised was relaxed in r²SCAN at the usual k-point, and kept them there too.", "With the Fermi level at the valence-band top, the formation energy is 2.42 eV at a charge of −1. By these runs that charge is never stable, and in a larger cell the defect may not keep it.", "With the Fermi level less than 1.22 eV above the valence-band top its energy is below zero, so it would form until it had pushed the Fermi level back."], "on_the_method": {"known_error": "Twenty donors' levels were 0.15 eV from measured ones on average, but the seven deeper than 0.1 eV were 0.4 off and the worst 1.4; formation energies were 0.5 eV off for Schottky and Frenkel pairs, nearly all in halides, and a like calculation of neutral oxygen vacancies was 0.8 eV off."}}, "run_times": {"this_property": ["Our DFT code, r²SCAN single point (14 atoms, 3×3×3 k-mesh): 11 s on 4 vCPUs (Intel Xeon).", "Our DFT code, HSE06 single point (14 atoms, 48 k-points): 53 s on 16 vCPUs (Intel Xeon).", "Our DFT code, r²SCAN single point with band energies (14 atoms, 4×4×4 k-mesh, bands at 4 k-points): 18 s on 4 vCPUs (Intel Xeon).", "Our DFT code, r²SCAN DFPT Γ-point phonons, permittivity and Born charges with their ground state (14 atoms, 4×4×4 k-mesh, 5×5×5 k-mesh for the density and further k-points of its own for the field's response): 68 s on 16 vCPUs (AMD EPYC).", "pydefect, finite-size charge corrections, 11 runs: 2 s each on 4 vCPUs, summing to 22 s.", "Its runs, timed or not, include those on the perfect crystal, and any on an element, but not those behind its hull of competing phases."]}}